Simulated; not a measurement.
{"formula": "MgV8O20", "space_group": "Pm", "property": "surface energy and work function", "of": {"face": "(0 0 1)", "terminations": ["O, with O at 1.31 Å beneath it as cut", "O, with O at 1.06 Å, O at 1.16 Å and V at 1.40 Å beneath it as cut"]}, "method": {"name": "r²SCAN+rVV10 on a slab", "program": "dft", "known_error": "In our r²SCAN tests on four faces of Fe and Ni, work functions were 0.25 to 1.0 eV too low, and Fe's mean surface energy matched measurement; other magnets' are untested."}, "notes": ["The slab was started in the crystal's magnetic order, and no other was tried at the face.", "The surface stress is rough: in our test on one face of a metal, it went from 0.8 to 1.9 N/m with the mesh and the thickness.", "Layers, chains or molecules can stay where the learned potential left them, with forces under the limit, so the outer atoms' moves are unsure.", "The moments are sizes, for each element's outermost atoms, however deep those lie. Each is within a sphere whose radius is about 0.4 of its atom's shortest bond, so a change in that bond at the face changes the value by that alone.", "The cut isn't flat, but goes round some atoms.", "The cut breaks no bond between nearest neighbours.", "The slab's two sides differ, so its energy and stress are their means, and any pair of numbers is in the order of the terminations.", "In r²SCAN+U+rVV10 (U = 1 eV on V) the crystal is a metal. Here it's relaxed and cut without the U, which our slabs keep only for closed shells, or for magnets with a clear gap. The slab's d or f electrons may still have settled in other orbitals than the crystal's, which isn't checked directly.", "The slab's atoms weren't shaken in DFT, so any distortion that orders the orbitals at the face may have been missed. In our tests with a U on six faces whose ions have a choice of orbitals, shaking lowered two surface energies, by 12 and 23%.", "The slab is bare and stoichiometric. A learned potential (PET-OMat) chose its cut and starting positions, from which r²SCAN+rVV10 relaxed it, with its middle held. A reconstruction may have been missed, and no other thickness was tried.", "The remaining notes are on the crystal's structure and ground state.", "Without a U, r²SCAN+rVV10 can turn an insulating oxide or halide with moments into a metal.", "r²SCAN+rVV10 can give a metal moments that are too large, or that the real one lacks, and can choose the wrong order."], "caution": "The crystal's structure or ground state is in some doubt; see the notes after the results.", "structure": {"cell": {"a": 9.77, "b": 3.566, "c": 10.154, "beta": 90.19}, "sites": [["Mg", "1a", -0.001, 0, 0.0063], ["V", "1a", 0.0815, 0, 0.3993], ["V", "1a", 0.272, 0, 0.7528], ["V", "1a", 0.583, 0, 0.6689], ["V", "1a", 0.7764, 0, 0.2876], ["V", "1b", 0.0183, 0.5, 0.7656], ["V", "1b", 0.2161, 0.5, 0.1922], ["V", "1b", 0.5247, 0.5, 0.2645], ["V", "1b", 0.715, 0.5, 0.8769], ["O", "1a", 0.0681, 0, 0.8171], ["O", "1a", 0.1445, 0, 0.5439], ["O", "1a", 0.2154, 0, 0.2492], ["O", "1a", 0.3524, 0, 0.8874], ["O", "1a", 0.4053, 0, 0.635], ["O", "1a", 0.5822, 0, 0.2386], ["O", "1a", 0.6555, 0, 0.5308], ["O", "1a", 0.7178, 0, 0.818], ["O", "1a", 0.8724, 0, 0.1562], ["O", "1a", 0.9043, 0, 0.4152], ["O", "1b", 0.0925, 0.5, 0.342], ["O", "1b", 0.1156, 0.5, 0.0576], ["O", "1b", 0.2153, 0.5, 0.7308], ["O", "1b", 0.3891, 0.5, 0.1455], ["O", "1b", 0.4401, 0.5, 0.3963], ["O", "1b", 0.5843, 0.5, 0.7304], ["O", "1b", 0.6423, 0.5, 0.015], ["O", "1b", 0.7275, 0.5, 0.3118], ["O", "1b", 0.8978, 0.5, 0.9135], ["O", "1b", 0.9174, 0.5, 0.6449]], "relaxed_in": "r²SCAN+rVV10", "starting_structure": "a calculated one from the Materials Project", "slab": {"atoms": 58, "thickness_A": 20.3, "surface_cell": {"a": 3.57, "b": 9.77, "gamma": 90.0}}}, "values": {"mean_surface_energy_J_per_m2": 0.24, "cleavage_energy_meV_per_A2": 29.4, "work_function_eV": [6.92, 6.72], "mean_tensile_surface_stress_averaged_over_directions_N_per_m": 0.3, "outer_atoms_move_out_from_slab_middle_A": [{"O": -0.03}, {"O": -0.07}], "moment_within_spheres_of_topmost_atoms_μB": [{"V": 0.11}, {"V": 0.09}], "their_moment_within_spheres_in_the_crystal_μB": [{"V": 0.14}, {"V": 0.07}]}, "ground_state": {"method": "r²SCAN+rVV10", "program": "dft", "energy_above_hull_meV_per_atom": 45, "magnetic_order": "ferromagnetic", "kind_of_order_is_decided_in_this_method": false}, "notes_on_the_results": {"notes": ["The remaining notes are on the crystal's structure and ground state.", "The magnetic order is undecided, since the lowest states are too close to rank with confidence.", "The ground state's Fermi level lies about 0.6 eV above a gap of about 1.7 eV, with 2 electrons between them for every 29 atoms."]}, "run_times": {"this_property": ["The learned potential PET-OMat, first guess at the structure, which DFT may not use (29 atoms): 10 s on 4 vCPUs (Intel Xeon).", "The learned potential PET-OMat, screening and relaxations of candidate slabs, 2 runs: 7.3 min (at most 96 atoms, 9 faces) and 8.9 min (at most 173 atoms, 3 faces) on 16 vCPUs (AMD EPYC).", "r²SCAN+rVV10 relaxation in a fixed cell (58 atoms, 44 k-points, spin-polarised, cell with vacuum, 7 steps): 6.3 min on 16 vCPUs (AMD EPYC).", "r²SCAN+rVV10 single point (58 atoms, 96 k-points, spin-polarised, cell with vacuum): 4.5 min on 16 vCPUs (Intel Xeon Platinum 8488C).", "r²SCAN+rVV10 single point (29 atoms, 672 k-points, spin-polarised): 9 s on one H100 GPU.", "Together these used 7.2 vCPU-hours and 9 s of an H100."]}}